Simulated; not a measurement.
{"material": "amorphous SiO₂/largely crystalline HfO₂ with an oxide layer of B, at 3.6×10¹⁴ cations/cm²", "family": "thinner and thicker dipole layers between amorphous silica and largely crystalline hafnia", "design": {"dopant": "B", "codopant": null, "share": 50, "cations": 4}, "added_cations_1e14_per_cm2": {"B": 3.63}, "method": "Learned potentials made this structure. NEP89 quenched the two films, and PET-MAD relaxed them, and then, with every mass set to 25 u, melted the middle of the stack at 5000 K, held it at 3200 K for 4.5 ps, cooled it to 1400 K in 9 ps and then to 100 K, and relaxed it. r²SCAN at 500 eV (PAW, Γ point, dipole correction) then relaxed it for up to 12 steps, towards 0.12 eV/Å. Atoms tagged 0 stayed where the potentials put them, and those tagged 2 moved as one body. The undoped stacks' and crystalline oxides' values were calculated beforehand in the DFT code, with the same PAW files. A threshold shift is the vacuum step of a blank, which is the same stack with a layer of HfO₂, less this stack's. The blank's layer has as many cations as this one. What HSE06 adds to the blank is taken from a blank with eight. No cell was tested for whether bonds still join the silica to the hafnia.", "check_against_measurements": "At this dose the method failed its check. With La, Al and Y, mean shifts from the blank were 0.165 V off, where predicting no shift gives 0.166, though the three came out in the measured order. From the stack with no layer, which wasn't the check's zero, they were 0.05 V off. The measured values were interpolated or scaled from other doses, and the other elements and quantities are unchecked at this one. No measured shift was compared for B.", "limits": "There is no silicon channel, gate metal or fixed charge, and the layer was put at the interface by hand. The potentials have no explicit long-range electrostatics. PET-MAD's energies favour large dipoles more than r²SCAN's do, so it probably exaggerates differences between layers. The slab's free faces can set its gap. The melt's height is fixed by an assumed volume for each oxide, which the added thickness mostly repeats.", "note": "This is one small glass. Its step scatters from glass to glass by 0.6 to 1.2 V, depending on the layer, so only the mean of many is a prediction. A state's shares are as the DFT code divides it among the atoms, and another division would give other shares.", "zero_of_the_shifts": "The blank only adds HfO₂ to HfO₂, which should shift nothing, yet its vacuum step lies 0.21 ± 0.05 V from that of the stack with no layer, for an unknown cause. So the zero of these shifts is unsure by about that much, and those from the blank were mostly more negative than the measured ones. This layer's mean shift is negative from the blank and positive from the stack with no layer, so the calculation doesn't show which way it moves a threshold.", "threshold_shift_of_all_cells_V": {"mean": -0.098, "standard_error": 0.08, "cells": 127, "mean_from_the_stack_with_no_layer": 0.111}, "r2SCAN": {"vacuum_step_hafnia_less_silica_eV": -0.222, "slab_gap_eV": 4.224, "highest_filled_state_shares": {"O": 0.95, "Si": 0.0, "Hf": 0.05, "B": 0.0}, "lowest_empty_state_shares": {"O": 0.66, "Si": 0.23, "Hf": 0.09, "B": 0.01}, "threshold_shift_V": -1.166, "largest_force_left_eV_per_angstrom": 0.104, "dopants": {"B": {"effective_coordination_number": 2.95, "oxygen_bond_angstrom": 1.374, "share_of_its_oxygens_on_Si": 0.58, "share_of_its_oxygens_on_Hf": 0.42}}, "Si_O_Si_bridges": 43, "oxygens_on_one_Si": 10, "O_O_bonds": 0}, "structure_from_the_learned_potentials": {"cell_angstrom": [10.5, 10.5, 28.0], "elements": "O O Si O Si O O O O O Si Si O O O O O O O Si O O Si O O O O O Si O O O O Si O Si O Si O O Si O O O Si O O O Si O Si Si Si Si Si O O O O O O O O O Si Si Si Si O Si O Si O O O Hf O O O O O O O Hf Hf O O O O O Hf Hf O O O O O O Hf Hf O O Hf O Hf O O Hf Hf O Hf Hf O O Hf O Hf O O Hf O O O O O O Hf O Hf O O Hf O O O Hf O Hf Hf O O Hf Hf O O B O O O O B B O B", "tags": "1110110010000111110001001100101010111010100110110100000000110000011111112122121211122221112122111121111112211221122212222121222211221112112221121111111111", "positions_angstrom": [[2.463, 3.618, 11.933], [10.179, 4.624, 9.636], [2.46, 0.186, 9.63], [2.556, 7.418, 8.898], [2.13, 2.088, 12.135], [8.356, 1.246, 13.004], [2.048, 0.667, 8.071], [3.734, 3.728, 6.137], [1.372, 9.576, 10.036], [0.396, 8.59, 7.853], [4.088, 7.032, 8.548], [5.14, 9.681, 7.019], [4.251, 5.845, 7.46], [3.24, 1.654, 13.231], [5.871, 8.244, 14.62], [7.483, 4.117, 12.806], [0.167, 7.272, 10.038], [0.626, 5.463, 11.862], [7.866, 5.01, 7.748], [4.957, 4.532, 6.822], [5.914, 10.472, 8.22], [8.289, 10.47, 9.343], [1.022, 4.642, 8.711], [4.654, 8.32, 7.758], [6.937, 1.305, 11.08], [6.397, 9.067, 10.444], [7.579, 8.41, 8.049], [7.849, 2.363, 8.488], [9.777, 1.214, 12.133], [9.134, 9.117, 5.977], [0.605, 1.964, 12.697], [1.551, 3.405, 7.799], [7.174, 4.161, 10.129], [1.189, 8.236, 9.202], [10.138, 10.162, 12.153], [10.111, 5.905, 10.68], [5.78, 5.538, 14.488], [7.139, 3.821, 8.568], [3.217, 6.013, 12.107], [9.204, 5.132, 5.605], [2.139, 5.066, 11.406], [6.347, 9.361, 5.943], [3.873, 10.435, 6.346], [2.216, 5.009, 9.764], [6.277, 6.807, 15.361], [7.524, 7.031, 5.862], [5.93, 5.638, 11.903], [2.328, 1.388, 10.68], [2.306, 0.413, 6.487], [3.868, 9.862, 10.009], [7.704, 5.474, 6.2], [7.001, 9.549, 9.043], [0.225, 5.644, 5.993], [2.143, 3.384, 6.257], [7.676, 8.526, 6.424], [5.615, 3.677, 8.039], [6.231, 4.824, 5.793], [2.024, 1.841, 5.754], [4.734, 7.199, 10.026], [9.453, 1.882, 10.676], [0.423, 7.21, 5.537], [0.58, 5.734, 7.587], [1.295, 9.807, 5.822], [1.266, 4.502, 5.428], [0.193, 8.676, 6.262], [5.94, 4.602, 13.206], [7.385, 5.049, 11.438], [8.107, 1.478, 9.872], [8.602, 6.077, 11.217], [5.323, 9.452, 13.682], [4.678, 8.639, 12.3], [4.847, 8.712, 10.635], [9.185, 6.91, 20.737], [2.083, 2.437, 17.612], [7.435, 9.662, 22.51], [5.688, 8.374, 22.131], [3.844, 0.495, 18.902], [2.189, 4.39, 20.547], [1.793, 8.021, 17.415], [3.939, 1.98, 22.569], [8.636, 8.28, 13.75], [6.214, 0.166, 13.132], [9.333, 2.428, 18.087], [9.191, 3.131, 22.135], [0.437, 0.546, 21.036], [5.693, 4.382, 20.55], [0.441, 1.98, 22.564], [7.474, 0.504, 18.976], [2.945, 10.466, 16.463], [9.796, 7.642, 18.133], [9.186, 8.374, 22.129], [9.039, 9.386, 18.367], [3.932, 9.664, 22.505], [7.436, 7.222, 22.557], [7.047, 3.528, 17.434], [3.316, 7.087, 15.135], [4.362, 3.381, 18.198], [7.192, 8.547, 18.171], [7.437, 5.791, 21.031], [7.789, 1.523, 17.296], [5.789, 0.728, 17.022], [2.143, 5.413, 16.877], [5.724, 9.726, 18.438], [4.935, 3.352, 13.203], [2.23, 9.732, 18.37], [3.934, 7.224, 22.557], [3.937, 4.419, 22.502], [2.315, 4.163, 18.431], [0.044, 8.997, 13.669], [0.432, 9.665, 22.501], [3.935, 5.793, 21.031], [3.113, 7.526, 13.298], [7.496, 5.586, 18.973], [7.441, 1.978, 22.572], [3.938, 0.546, 21.043], [0.439, 4.421, 22.498], [3.498, 6.948, 17.122], [5.691, 9.632, 20.552], [2.188, 6.912, 20.733], [5.691, 3.128, 22.137], [2.19, 1.66, 20.748], [5.561, 6.412, 16.794], [5.687, 6.906, 20.74], [0.439, 10.407, 18.843], [2.184, 9.636, 20.547], [9.189, 4.385, 20.547], [2.19, 3.132, 22.133], [5.69, 1.657, 20.755], [3.93, 1.764, 17.107], [0.46, 5.207, 18.861], [9.188, 1.661, 20.751], [7.438, 0.543, 21.044], [9.6, 4.999, 16.62], [1.34, 7.924, 12.761], [4.132, 8.535, 18.197], [2.186, 8.376, 22.126], [8.82, 10.466, 16.691], [5.797, 4.83, 18.29], [0.436, 5.795, 21.025], [7.442, 4.418, 22.505], [9.181, 9.636, 20.55], [9.031, 4.314, 18.332], [0.306, 6.484, 16.976], [0.437, 7.225, 22.553], [10.175, 7.475, 15.248], [2.733, 10.082, 15.169], [7.867, 6.851, 15.538], [3.889, 5.736, 18.839], [4.185, 2.419, 15.252], [1.501, 9.905, 14.694], [8.837, 7.51, 14.839], [7.17, 0.925, 12.393], [3.844, 9.748, 14.322], [4.118, 2.493, 13.922]]}, "structure_after_r2SCAN": {"cell_angstrom": [10.5, 10.5, 28.0], "elements": "O O Si O Si O O O O O Si Si O O O O O O O Si O O Si O O O O O Si O O O O Si O Si O Si O O Si O O O Si O O O Si O Si Si Si Si Si O O O O O O O O O Si Si Si Si O Si O Si O O O Hf O O O O O O O Hf Hf O O O O O Hf Hf O O O O O O Hf Hf O O Hf O Hf O O Hf Hf O Hf Hf O O Hf O Hf O O Hf O O O O O O Hf O Hf O O Hf O O O Hf O Hf Hf O O Hf Hf O O B O O O O B B O B", "tags": "1110110010000111110001001100101010111010100110110100000000110000011111112122121211122221112122111121111112211221122212222121222211221112112221121111111111", "positions_angstrom": [[2.57, 3.687, 11.87], [10.188, 4.622, 9.644], [2.456, 0.199, 9.639], [2.556, 7.418, 8.898], [2.16, 2.18, 12.115], [8.394, 1.349, 12.97], [2.048, 0.667, 8.071], [3.734, 3.728, 6.137], [1.383, 9.574, 10.037], [0.396, 8.59, 7.853], [4.088, 7.032, 8.548], [5.14, 9.681, 7.019], [4.251, 5.845, 7.46], [3.243, 1.737, 13.232], [5.914, 8.312, 14.56], [7.482, 4.157, 12.806], [0.172, 7.271, 10.03], [0.656, 5.474, 11.857], [7.866, 5.01, 7.748], [4.957, 4.532, 6.822], [5.914, 10.472, 8.22], [8.294, 10.468, 9.332], [1.022, 4.642, 8.711], [4.654, 8.32, 7.758], [6.964, 1.336, 11.058], [6.401, 9.068, 10.44], [7.579, 8.41, 8.049], [7.849, 2.363, 8.488], [9.821, 1.323, 12.113], [9.134, 9.117, 5.977], [0.62, 2.141, 12.649], [1.551, 3.405, 7.799], [7.18, 4.185, 10.122], [1.189, 8.236, 9.202], [10.236, 10.29, 12.167], [10.129, 5.907, 10.688], [5.804, 5.61, 14.475], [7.139, 3.821, 8.568], [3.202, 6.146, 12.106], [9.204, 5.132, 5.605], [2.182, 5.138, 11.398], [6.347, 9.361, 5.943], [3.873, 10.435, 6.346], [2.22, 5.048, 9.746], [6.323, 6.892, 15.319], [7.524, 7.031, 5.862], [5.948, 5.687, 11.881], [2.325, 1.403, 10.688], [2.306, 0.413, 6.487], [3.874, 9.883, 9.989], [7.704, 5.474, 6.2], [7.001, 9.549, 9.043], [0.225, 5.644, 5.993], [2.143, 3.384, 6.257], [7.676, 8.526, 6.424], [5.615, 3.677, 8.039], [6.231, 4.824, 5.793], [2.024, 1.841, 5.754], [4.738, 7.217, 10.021], [9.482, 1.911, 10.627], [0.423, 7.21, 5.537], [0.58, 5.734, 7.587], [1.295, 9.807, 5.822], [1.266, 4.502, 5.428], [0.193, 8.676, 6.262], [5.947, 4.67, 13.196], [7.395, 5.072, 11.432], [8.129, 1.478, 9.858], [8.622, 6.086, 11.22], [5.357, 9.532, 13.656], [4.667, 8.728, 12.283], [4.846, 8.734, 10.628], [9.28, 7.12, 20.744], [2.166, 2.631, 17.631], [7.53, 9.873, 22.517], [5.783, 8.584, 22.138], [3.932, 0.699, 18.898], [2.284, 4.6, 20.554], [1.892, 8.219, 17.411], [4.034, 2.19, 22.576], [8.659, 8.456, 13.769], [6.269, 0.232, 13.116], [9.404, 2.629, 18.108], [9.286, 3.342, 22.142], [0.532, 0.756, 21.043], [5.788, 4.592, 20.557], [0.536, 2.19, 22.571], [7.565, 0.724, 18.976], [3.011, 10.66, 16.45], [9.9, 7.876, 18.134], [9.281, 8.585, 22.136], [9.134, 9.614, 18.375], [4.027, 9.875, 22.512], [7.531, 7.433, 22.564], [7.127, 3.739, 17.437], [3.349, 7.212, 15.135], [4.441, 3.59, 18.18], [7.29, 8.763, 18.16], [7.532, 6.001, 21.038], [7.871, 1.74, 17.287], [5.873, 0.93, 17.024], [2.229, 5.601, 16.902], [5.825, 9.931, 18.446], [4.937, 3.432, 13.172], [2.315, 9.924, 18.381], [4.029, 7.435, 22.564], [4.032, 4.63, 22.51], [2.408, 4.355, 18.446], [0.081, 9.139, 13.717], [0.527, 9.876, 22.508], [4.03, 6.004, 21.038], [3.091, 7.66, 13.323], [7.581, 5.793, 18.979], [7.536, 2.188, 22.579], [4.032, 0.756, 21.05], [0.534, 4.631, 22.505], [3.585, 7.135, 17.142], [5.786, 9.843, 20.559], [2.282, 7.123, 20.74], [5.786, 3.339, 22.144], [2.285, 1.871, 20.756], [5.625, 6.563, 16.767], [5.782, 7.117, 20.747], [0.539, 10.617, 18.844], [2.279, 9.846, 20.554], [9.284, 4.596, 20.554], [2.285, 3.342, 22.14], [5.785, 1.868, 20.762], [4.008, 1.956, 17.127], [0.544, 5.426, 18.867], [9.282, 1.871, 20.758], [7.533, 0.754, 21.051], [9.677, 5.202, 16.636], [1.305, 8.003, 12.786], [4.24, 8.736, 18.177], [2.281, 8.587, 22.133], [8.911, 10.683, 16.685], [5.891, 5.027, 18.311], [0.531, 6.006, 21.032], [7.536, 4.629, 22.512], [9.276, 9.846, 20.557], [9.113, 4.514, 18.348], [0.39, 6.677, 17.004], [0.532, 7.435, 22.56], [10.203, 7.641, 15.271], [2.809, 10.234, 15.174], [7.912, 6.918, 15.47], [3.983, 5.949, 18.849], [4.202, 2.551, 15.236], [1.585, 10.028, 14.678], [8.87, 7.65, 14.832], [7.213, 0.983, 12.375], [3.915, 9.866, 14.334], [4.122, 2.591, 13.911]]}, "run_times": ["melt and quench of 2 cells with the learned potential PET-MAD, 64 runs (154 atoms): 2,157 to 5,452 s each on 4 vCPUs (AMD EPYC, Intel Xeon).", "r²SCAN relaxation, 128 runs (154 atoms): 102 to 802 s each on 16 vCPUs (AMD EPYC, Intel Xeon).", "HSE06 single point, 4 runs (154 atoms): 323 to 417 s each on 16 vCPUs (AMD EPYC)."]}